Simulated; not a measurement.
{"formula": "TmOsB2", "space_group": "Pnma", "property": "relaxed structure and formation energy", "method": {"name": "r²SCAN", "program": "our DFT code", "known_error": "On compounds of trivalent lanthanides with 4f in the core in our tests, it missed measured volumes by 1.5% and five formation enthalpies by 0.1 eV per atom on average. Its competing phases and elements may have used one too. Put on one zero, their energies agreed within 0.13 meV per atom in nine of ten, but about one magnetic run in fifty ended in another state."}, "notes": ["A learned potential took the relaxation's first steps, and DFT finished it. No distortion of lower symmetry was looked for, except any that an order of spins or orbitals brings, so the crystal may be unstable against one.", "The values with spin–orbit coupling rest on a further run, with no atom moved. All the others leave it out. The coupling's change in the states at the Fermi level is from a coarse mesh of k-points, which in our tests left it up to 0.06 per eV per atom off.", "The hull is built from a list of measured and predicted phases of these elements, in the same method. Most of those were relaxed by a learned potential and then loosely by DFT, which in a few left the potential's cell as it was.", "The states at the Fermi level are averaged over about 0.1 eV.", "The formation energy is relative to hcp Tm (taken without spin, though weak 5d moments would lower it by about 25 meV per atom), hcp Os and α-rhombohedral B.", "Our list of phases has no other structure of this formula, so none was compared.", "Tm is calculated as trivalent, with its 4f electrons held in the core, so their moment and levels are left out. Its PAW file is pslibrary's, regenerated with an added f projector that was set by agreement with VASP.", "Holding 4f in the core leaves false steps in formation energy from one lanthanide to the next. The energy above the hull mostly cancels these steps. A frozen 4f shell overstates the lanthanides' contraction. In our r²SCAN tests against measured cells, insulators' volumes were typically 2% too large with Pr or Nd and 1 to 2% too small with Dy to Tm, against 0.5% too large with Y, La or Lu.", "Its values with spin–orbit coupling are our DFT code's without it, plus the changes that VASP finds in r²SCAN, since our DFT code can't add it with our PAW files that hold 4f electrons in the core."], "values": {"formation_energy_eV_per_atom": -0.702, "energy_above_hull_meV_per_atom": 0, "band_gap_eV": 0.0, "states_at_fermi_level_per_eV_per_atom": 0.35, "unenhanced_sommerfeld_coefficient_mJ_per_K2_per_mol_of_atoms": 0.82, "density_g_per_cm3": 13.11, "volume_Å3_per_atom": 12.06, "magnetic_order_without_4f_moments": "none", "formation_energy_with_spin_orbit_eV_per_atom": -0.699, "band_gap_with_spin_orbit_eV": 0.0, "states_at_fermi_level_with_spin_orbit_per_eV_per_atom": 0.31, "dimensions_of_bonding": 3, "is_polar": false, "nearest_neighbours_Å": {"B–B": 1.77, "Os–B": 2.23, "Tm–B": 2.57}, "neighbours": {"Tm": "8 B at 2.57 to 2.89 Å, 7 Os at 2.92 to 3.39 Å and 4 Tm (2 at 3.09 and 2 at 3.37 Å)", "Os": "6 B (2 at 2.23, 2 at 2.24 and 2 at 2.25 Å), 7 Tm at 2.92 to 3.39 Å and 2 Os at 3.03 Å", "B": "2 B at 1.77 and 1.90 Å (117° apart), 3 Os (1 at 2.23, 1 at 2.24 and 1 at 2.25 Å) and 4 Tm at 2.57 to 2.89 Å"}, "lowest_mixture_of_other_formulas": [{"formula": "Tm2OsB6", "space_group": "Pbam", "share_of_atoms": 0.75, "formation_energy_eV_per_atom": -0.79, "structure_is_from": "the Materials Project"}, {"formula": "TmOs2", "space_group": "P6_3/mmc", "share_of_atoms": 0.25, "formation_energy_eV_per_atom": -0.43, "structure_is_from": "the Materials Project"}], "energy_above_that_mixture_meV_per_atom": -2}, "structure": {"cell": {"a": 5.812, "b": 5.257, "c": 6.313}, "sites": [["Tm", "4c", 0.0096, 0.25, 0.1664], ["Os", "4c", 0.1772, 0.25, 0.6809], ["B", "8d", 0.1393, 0.5817, 0.4618]], "relaxed_in": "r²SCAN", "before_relaxation": {"source": "a calculated one from the Materials Project", "space_group": "Pnma", "cell": {"a": 5.842, "b": 5.28, "c": 6.328}, "sites": [["Tm", "4c", 0.0106, 0.25, 0.1658], ["Os", "4c", 0.1768, 0.25, 0.6823], ["B", "8d", 0.1385, 0.5814, 0.4621]]}}, "notes_on_the_results": {"notes": ["The relaxed crystal is itself among the listed phases, one from the Materials Project, and the Materials Project or the COD lists a sample in its space group.", "No lower state came from starting with parallel or opposed spins."]}, "run_times": {"relaxation_and_ground_state": ["The learned potential PET-OMat, first guess at the structure, which DFT may not use (16 atoms): 8 s on 4 vCPUs (AMD EPYC).", "Our DFT code, r²SCAN single point, 3 runs (16 atoms): from 13 s (160 k-points, light settings) to 15 s (48 k-points, spin-polarised) on 4 vCPUs (AMD EPYC), summing to 41 s.", "Our DFT code, r²SCAN single point, 9 runs: from 8 s (16 atoms, 160 k-points, spin-polarised, light settings) to 20 s (32 atoms, 80 k-points, spin-polarised, light settings) on 16 vCPUs (AMD EPYC), summing to 1.8 min.", "Our DFT code, r²SCAN relaxation (16 atoms, 200 k-points, 5 steps): 11 s on 16 vCPUs (AMD EPYC).", "Our DFT code, r²SCAN single point with band energies (16 atoms, 240 k-points, bands at 210 k-points): 14 s on 16 vCPUs (AMD EPYC)."]}}